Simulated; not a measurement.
{"formula": "YPt2Zn3", "space_group": "P6/mmm", "property": "relaxed structure and formation energy", "method": {"name": "r²SCAN", "program": "our DFT code", "known_error": "On alloys and other crystals with few anions or none in our tests, it missed measured formation enthalpies by 0.05 eV per atom and volumes by 1.5% on average. Its competing phases and elements may have used one too. Put on one zero, their energies agreed within 0.13 meV per atom in nine of ten, but about one magnetic run in fifty ended in another state."}, "notes": ["A learned potential took the relaxation's first steps, and DFT finished it. No distortion of lower symmetry was looked for, except any that an order of spins or orbitals brings, so the crystal may be unstable against one.", "The values with spin–orbit coupling rest on a further run, with no atom moved. All the others leave it out. In our tests on six compounds, our DFT code and VASP differed by 0.01 eV per atom on average in the coupling's effect on the formation energy.", "The hull is built from a list of measured and predicted phases of these elements, in the same method. Most of those were relaxed by a learned potential and then loosely by DFT, which in a few left the potential's cell as it was.", "In our tests the cohesive energies of 22 transition metals missed by 0.4 eV per atom on average, and a compound carries its elements' errors in proportion.", "The states at the Fermi level are averaged over about 0.1 eV.", "Our list of phases has no other structure of this formula, so none was compared."], "values": {"formation_energy_eV_per_atom": -0.805, "energy_above_hull_meV_per_atom": 0, "cohesive_energy_eV_per_atom": 4.12, "band_gap_eV": 0.0, "states_at_fermi_level_per_eV_per_atom": 0.44, "unenhanced_sommerfeld_coefficient_mJ_per_K2_per_mol_of_atoms": 1.03, "density_g_per_cm3": 10.99, "volume_Å3_per_atom": 17.0, "magnetic_order": "none", "formation_energy_with_spin_orbit_eV_per_atom": -0.786, "band_gap_with_spin_orbit_eV": 0.0, "states_at_fermi_level_with_spin_orbit_per_eV_per_atom": 0.45, "dimensions_of_bonding": 3, "is_polar": false, "nearest_neighbours_Å": {"Pt–Zn": 2.61, "Y–Pt": 3.04}, "neighbours": {"Y": "6 Pt at 3.04 Å and 12 Zn at 3.38 Å", "Pt": "6 Zn at 2.61 Å, 3 Y at 3.04 Å and 3 Pt at 3.04 Å", "Zn": "4 Pt at 2.61 Å, 4 Zn at 2.63 Å and 4 Y at 3.38 Å [icosahedron]"}, "lowest_mixture_of_other_formulas": [{"formula": "YPt2Zn4", "space_group": "P4_2/mnm", "share_of_atoms": 0.7, "formation_energy_eV_per_atom": -0.72, "structure_is_from": "Alexandria"}, {"formula": "Y2Pt4Zn3", "space_group": "Cmce", "share_of_atoms": 0.3, "formation_energy_eV_per_atom": -0.977, "structure_is_from": "OQMD"}], "energy_above_that_mixture_meV_per_atom": -8}, "structure": {"cell": {"a": 5.264, "c": 4.252}, "sites": [["Y", "1a", 0, 0, 0], ["Pt", "2c", "1/3", "2/3", 0], ["Zn", "3g", 0.5, 0, 0.5]], "relaxed_in": "r²SCAN", "before_relaxation": {"source": "a calculated one from the Open Quantum Materials Database", "space_group": "P6/mmm", "cell": {"a": 5.294, "c": 4.303}, "sites": [["Y", "1a", 0, 0, 0], ["Pt", "2c", "1/3", "2/3", 0], ["Zn", "3g", 0.5, 0, 0.5]]}}, "notes_on_the_results": {"notes": ["The formation energy is relative to hcp Y (ferromagnetic in r²SCAN, unlike the real metal; the moments lower it by about 40 meV per atom), fcc Pt and hcp Zn.", "The relaxed crystal is itself among the listed phases, one from OQMD.", "No lower state came from starting with parallel or opposed spins. The first, coarse run had moments, which died in the relaxation."]}, "run_times": {"relaxation_and_ground_state": ["The learned potential PET-MAD, first guess at the structure, which DFT may not use (6 atoms): 14 s on 4 vCPUs (AMD EPYC).", "Our DFT code, r²SCAN single point, 10 runs: from 7 s (6 atoms, 490 k-points, light settings) to 23 s (12 atoms, 245 k-points, spin-polarised, light settings) on 4 vCPUs (AMD EPYC), summing to 2.0 min.", "Our DFT code, r²SCAN single point, 2 runs (12 atoms, spin-polarised, light settings): 13 s (240 k-points) and 19 s (216 k-points) on 16 vCPUs (AMD EPYC).", "Our DFT code, r²SCAN relaxation, 2 runs (6 atoms, 441 k-points, spin-polarised, 5 steps): 24 to 36 s each on 4 vCPUs (AMD EPYC).", "Our DFT code, r²SCAN relaxation (6 atoms, 1,200 k-points, 4 steps): 10 s on 16 vCPUs (AMD EPYC).", "Our DFT code, r²SCAN single point with band energies (6 atoms, 576 k-points, bands at 209 k-points): 18 s on 4 vCPUs (AMD EPYC).", "Our DFT code, r²SCAN single point with density of states (6 atoms, 252 k-points, 2,016-point k-mesh for the density of states): 10 s on 4 vCPUs (AMD EPYC).", "Our DFT code, r²SCAN+SOC single point with density of states (6 atoms, 252 k-points, 2,016-point k-mesh for the density of states): 9 s on 16 vCPUs (Intel Xeon).", "Together these used 29 vCPU-minutes."]}}